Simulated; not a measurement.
{"material": "amorphous Al₅₁Y₂₅Hf₂₄ oxide", "family": "amorphous high-κ oxides", "design": {"base": "Al", "second": "Y", "second_percent": 25, "third": "Hf", "third_percent": 24, "fourth": null, "fourth_percent": 0, "nitrogen": 0}, "nominal_atomic_percent": {"Al": 19.47, "Hf": 9.16, "O": 61.83, "Y": 9.54}, "method": "The learned potential PET-MAD-S 1.6 cooled 6 melts of about 100 atoms (starting temperature 4200 to 4400 K) at 93 to 98 K/ps, with its pressure corrected to DFT's, to 45% of their starting temperature, and then to 300 K in a few ps. r²SCAN+rVV10 then relaxed each glass's atoms and volume at 0 K. Springs kept the hot anions from pairing. So fast a quench leaves more disorder than a real glass has, and the composition may really crystallise or unmix. VASP then calculated the cells in r²SCAN+rVV10 at one k-point, without spin. A cell counts as relaxed if no force is over 0.15 eV/Å. A learned potential proposes how the ions follow a strain or a field, and directions in which it slides are pinned. That can leave one cell's modulus a fifth too high. The moduli are Voigt's averages, an upper bound. Neighbours are counted within 1.32 times the cation's usual distance to its three nearest anions, and their means are over the cations. The mean bond length averages each kind of bond's median. The formation energy is from the elements' crystals and molecules, whose runs had their own cutoff and k-meshes, with no correction. The electrons' responses are plain r²SCAN's. The spectrum is of independent electrons on a finer mesh, with the empty bands raised by HSE06's shift. Tauc's line is fitted where α is 30,000 to 200,000 per cm, and no gap is given where it ends well below the cells' lowest transitions. The index is at 633 nm, from ε∞ in a finite field, with that spectrum's dispersion.", "check_against_measurements": {"summary": "Against measurements on dense films and bulk glasses of oxides and oxynitrides, this method's mean error, and its root-mean-square error in a change, were: density 1% low and 5% (45 cases); Young's modulus 18% low and 21% (29 cases); index 1% high and 3% (34 cases); dielectric constant κ 3% low and 37% (76 cases); Tauc gap 13% low and 23% (31 cases, and 1 with no value). Over amorphous materials of all sorts, they were 1% high and 2% for 50 bond lengths, and 1% high and 13% for 53 coordination numbers. No formation energy or thermal conductivity was compared.", "properties": {"density": {"bar": "met", "least_change_taken_as_resolved": "12%"}, "Young's modulus": {"bar": "missed, with an error in a change of 21% (23% among films), against a bar of 11% and 64% for predicting no change", "least_change_taken_as_resolved": "26%"}, "refractive index": {"bar": "missed, with an error in a change of 4.1% among films, against a bar of 3.5% and 19% for predicting no change", "least_change_taken_as_resolved": "7%"}, "dielectric constant κ": {"bar": "missed, with an error in a change of 37% (45% among films), against a bar of 15% and 90% for predicting no change", "least_change_taken_as_resolved": "57%"}, "Tauc gap": {"bar": "missed, with an error in a change of 23%, against a bar of 9% and 39% for predicting no change", "least_change_taken_as_resolved": "26%"}, "mean bond length": {"bar": "missed, with an error in a change of 2.7% among films, against a bar of 2% and 22% for predicting no change", "least_change_taken_as_resolved": "4%"}, "mean coordination number": {"bar": "missed, with an error in a change of 13% (15% among films), against a bar of 10% and 69% for predicting no change", "least_change_taken_as_resolved": "17%"}}}, "density_g_per_cm3": {"mean": 5.517, "standard_error": 0.048, "cells": 6}, "youngs_modulus_gpa": {"mean": 135.398, "standard_error": 5.201, "cells": 6}, "refractive_index": {"mean": 1.872, "standard_error": 0.012, "cells": 4}, "static_dielectric_constant": {"mean": 13.992, "standard_error": 0.94, "cells": 4}, "tauc_gap_ev": {"mean": 5.833, "standard_error": 0.022, "cells": 4}, "mean_coordination": {"mean": 5.524, "standard_error": 0.073, "cells": 6}, "mean_bond_length_angstrom": {"mean": 2.042, "standard_error": 0.008, "cells": 6}, "formation_energy_ev_per_atom": {"mean": -3.524, "standard_error": 0.007, "cells": 6}, "reuss_lower_bound_on_youngs_modulus_gpa": 119.003, "neighbours": {"Al": {"O": {"number": 4.564, "median_distance_angstrom": 1.801}}, "Hf": {"O": {"number": 6.291, "median_distance_angstrom": 2.097}}, "O": {"Al": {"number": 1.439, "median_distance_angstrom": 1.801}, "Hf": {"number": 0.933, "median_distance_angstrom": 2.097}, "Y": {"number": 1.038, "median_distance_angstrom": 2.327}}, "Y": {"O": {"number": 6.754, "median_distance_angstrom": 2.327}}}, "spectrum": {"note": "Near and below the gap it includes the defect states that so fast a quench leaves.", "photon_energy_ev": [4.8, 5.3, 5.8, 6.3, 6.8, 7.3, 7.8, 8.3, 8.8], "epsilon_2": [0.0, 0.0, 0.03, 0.183, 0.675, 1.468, 2.423, 3.203, 3.74]}, "notes_on_the_results": {"remarks": ["HSE06's highest filled and lowest empty levels at Γ, which may be a defect's, lie 5.54, 5.59, 5.67, 5.45 eV apart in the cells. It puts the six levels on each side of the gap 1.13 eV further apart, on average, than r²SCAN does.", "Tauc's line is fitted to the cells' mean r²SCAN spectrum of independent electrons, raised by that much, where α is 30,000 to 200,000 cm⁻¹. α first reaches 10,000 cm⁻¹ at 6.00 eV and 100,000 cm⁻¹ at 6.80 eV.", "The cells' own indices are 1.901, 1.844, 1.870, 1.871, and those cells' mean density is 5.518 g/cm³."]}, "run_times": ["melt and quench on the learned potential PET-MAD-S 1.6 (with VASP's single points, to correct its pressure), 6 runs (97 to 102 atoms): 7,751 to 8,494 s each on 4 vCPUs (AMD EPYC).", "r²SCAN+rVV10 relaxation in VASP, 6 runs (97 to 102 atoms): 238 to 437 s each on 16 vCPUs (AMD EPYC, Intel Xeon).", "r²SCAN response to a field in VASP, 4 runs (97 to 102 atoms): 790 to 5,151 s each on 16 vCPUs (AMD EPYC, Intel Xeon).", "r²SCAN+rVV10 force constants in VASP, 4 runs (97 to 102 atoms): 524 to 839 s each on 16 vCPUs (AMD EPYC, Intel Xeon).", "r²SCAN+rVV10 elastic constants in VASP, 6 runs (97 to 102 atoms): 903 to 4,817 s each on 16 vCPUs (AMD EPYC, Intel Xeon).", "HSE06 levels in VASP, 4 runs (97 to 102 atoms): 187 to 533 s each on 16 vCPUs (AMD EPYC, Intel Xeon).", "r²SCAN optical spectrum in VASP, 4 runs (97 to 102 atoms): 656 to 1,270 s each on 16 vCPUs (AMD EPYC, Intel Xeon)."]}